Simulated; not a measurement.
{"series": "Ions by the loss of NMe3 from In(NMe3)X2, in the gas", "what_changes": "the ligand X", "about": "These values are gathered from the members' own records, and the series may have further members that aren't given here. A pair of members is compared in the methods that have both. The methods disagree on it if two put it in opposite orders, each by more than any stated margin, and it's otherwise too close to tell if one is within that margin. Signs are counted likewise. A percentage is null where the mean size is within the margin. Agreement between methods doesn't show that they're right.", "quantities": [{"quantity": "the threshold at 0 K of dissociative ionisation, in eV", "methods_and_checks": ["A threshold is the least energy that an electron has to bring for the parts at rest, with no barrier or resonance calculated, and a negative one means that the step gives out energy. Single points in PySCF, in a triple-zeta basis with diffuse functions (quadruple zeta for CCSD(T)), on ωB97X-D3(BJ) structures, with a shared spin–orbit shift and, unless the value is vertical, zero-point energy. A member may never have been made. Each ion has the lowest form that any start reached. Other isomers weren't searched for, and may lie lower. The check that follows covers only the members that are marked as within it. On 16 measured thresholds of dissociative ionisation (of halomethanes, three hydrides and three carbonyls), ωB97M-V is off by a mean of 0.25 eV (2.1%), which passes the limit of 3% that was set beforehand, as do its trends."], "members": [{"member": "e⁻ + InH2(NMe3) → InH2⁺ + NMe3 + 2 e⁻ (X = H)", "ωB97M-V": 7.43, "PBE0-D3(BJ)": 7.45, "r²SCAN-D4": 7.59, "B2GP-PLYP-D3(BJ)": 7.48, "CCSD(T)": 7.52}, {"member": "e⁻ + InMe2(NMe3) → InMe2⁺ + NMe3 + 2 e⁻ (X = Me)", "ωB97M-V": 6.5, "PBE0-D3(BJ)": 6.44, "r²SCAN-D4": 6.58, "B2GP-PLYP-D3(BJ)": 6.5, "CCSD(T)": 6.61}, {"member": "e⁻ + InCl2(NMe3) → InCl2⁺ + NMe3 + 2 e⁻ (X = Cl)", "ωB97M-V": 9.25, "PBE0-D3(BJ)": 9.24, "r²SCAN-D4": 9.38, "B2GP-PLYP-D3(BJ)": 9.34, "CCSD(T)": 9.34}], "agreement": {"margin": 0.05, "all methods": {"on_each_member's_sign": {"agree": 3, "disagree": 0}, "on_each_pair's_order": {"agree": 3, "disagree": 0}}, "PBE0-D3(BJ) against ωB97M-V": {"on_each_member's_sign": {"agree": 3, "disagree": 0}, "on_each_pair's_order": {"agree": 3, "disagree": 0}, "mean_difference": -0.0167, "mean_absolute_difference_as_percent_of_the_mean_size": 0.4, "mean_absolute_difference_in_changes_between_members_as_percent_of_their_mean_size": 2.9}, "r²SCAN-D4 against ωB97M-V": {"on_each_member's_sign": {"agree": 3, "disagree": 0}, "on_each_pair's_order": {"agree": 3, "disagree": 0}, "mean_difference": 0.123, "mean_absolute_difference_as_percent_of_the_mean_size": 1.6, "mean_absolute_difference_in_changes_between_members_as_percent_of_their_mean_size": 2.9}, "B2GP-PLYP-D3(BJ) against ωB97M-V": {"on_each_member's_sign": {"agree": 3, "disagree": 0}, "on_each_pair's_order": {"agree": 3, "disagree": 0}, "mean_difference": 0.0467, "mean_absolute_difference_as_percent_of_the_mean_size": 0.6, "mean_absolute_difference_in_changes_between_members_as_percent_of_their_mean_size": 3.3}, "CCSD(T) against ωB97M-V": {"on_each_member's_sign": {"agree": 3, "disagree": 0}, "on_each_pair's_order": {"agree": 3, "disagree": 0}, "mean_difference": 0.0967, "mean_absolute_difference_as_percent_of_the_mean_size": 1.3, "mean_absolute_difference_in_changes_between_members_as_percent_of_their_mean_size": 0.7}}}, {"quantity": "the threshold at 0 K of dissociative attachment, with the electron on what remains, in eV", "methods_and_checks": ["A threshold is the least energy that an electron has to bring for the parts at rest, with no barrier or resonance calculated, and a negative one means that the step gives out energy. Single points in PySCF, in a triple-zeta basis with diffuse functions (quadruple zeta for CCSD(T)), on ωB97X-D3(BJ) structures, with a shared spin–orbit shift and, unless the value is vertical, zero-point energy. A member may never have been made. Each ion has the lowest form that any start reached. Other isomers weren't searched for, and may lie lower. Thresholds of attachment aren't checked against measurements."], "members": [{"member": "e⁻ + InH2(NMe3) → InH2⁻ + NMe3 (X = H)", "ωB97M-V": -0.59, "PBE0-D3(BJ)": -0.57, "r²SCAN-D4": -0.51, "B2GP-PLYP-D3(BJ)": -0.49, "CCSD(T)": -0.57}, {"member": "e⁻ + InMe2(NMe3) → InMe2⁻ + NMe3 (X = Me)", "ωB97M-V": -0.55, "PBE0-D3(BJ)": -0.52, "r²SCAN-D4": -0.49, "B2GP-PLYP-D3(BJ)": -0.52, "CCSD(T)": -0.56}, {"member": "e⁻ + InCl2(NMe3) → InCl2⁻ + NMe3 (X = Cl)", "ωB97M-V": -2.15, "PBE0-D3(BJ)": -2.11, "r²SCAN-D4": -2.05, "B2GP-PLYP-D3(BJ)": -2.14, "CCSD(T)": -2.14}], "agreement": {"margin": 0.05, "all methods": {"on_each_member's_sign": {"agree": 3, "disagree": 0}, "on_each_pair's_order": {"agree": 2, "disagree": 0, "too_close_to_tell": 1}}, "PBE0-D3(BJ) against ωB97M-V": {"on_each_member's_sign": {"agree": 3, "disagree": 0}, "on_each_pair's_order": {"agree": 2, "disagree": 0, "too_close_to_tell": 1}, "mean_difference": 0.03, "mean_absolute_difference_as_percent_of_the_mean_size": 2.7, "mean_absolute_difference_in_changes_between_members_as_percent_of_their_mean_size": 1.3}, "r²SCAN-D4 against ωB97M-V": {"on_each_member's_sign": {"agree": 3, "disagree": 0}, "on_each_pair's_order": {"agree": 2, "disagree": 0, "too_close_to_tell": 1}, "mean_difference": 0.08, "mean_absolute_difference_as_percent_of_the_mean_size": 7.3, "mean_absolute_difference_in_changes_between_members_as_percent_of_their_mean_size": 2.5}, "B2GP-PLYP-D3(BJ) against ωB97M-V": {"on_each_member's_sign": {"agree": 3, "disagree": 0}, "on_each_pair's_order": {"agree": 2, "disagree": 0, "too_close_to_tell": 1}, "mean_difference": 0.0467, "mean_absolute_difference_as_percent_of_the_mean_size": 4.3, "mean_absolute_difference_in_changes_between_members_as_percent_of_their_mean_size": 5.6}, "CCSD(T) against ωB97M-V": {"on_each_member's_sign": {"agree": 3, "disagree": 0}, "on_each_pair's_order": {"agree": 2, "disagree": 0, "too_close_to_tell": 1}, "mean_difference": 0.00667, "mean_absolute_difference_as_percent_of_the_mean_size": 1.2, "mean_absolute_difference_in_changes_between_members_as_percent_of_their_mean_size": 1.9}}}]}